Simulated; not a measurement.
{"formula": "Ba3Si4P6", "space_group": "P2_1/m", "property": "point defect", "of": {"defect": "interstitial H"}, "method": {"name": "r²SCAN supercell at one k-point, searched from several starting structures in PBEsol, corrected for its size, and set against HSE06's band edges", "program": "VASP 6.6.1, with our DFT code for the band edges and the permittivity, and pydefect 0.10.1 for the correction", "known_error": "Hydrogen's levels were 0.07 eV from measured ones on average in eight semiconductors; formation energies were 0.5 eV off for Schottky and Frenkel pairs, nearly all in halides, and a like calculation of neutral oxygen vacancies was 0.8 eV off."}, "notes": ["Charges from +1 to −1 were calculated, in a supercell of 52 atoms whose images lie 10.5 Å apart. There, at one mean-value k-point, away from Γ, VASP relaxed 13 defect structures with PBEsol, and then, with r²SCAN, the best at each charge that the defect held. A relaxation stops, often at its first step in the second functional, once it is predicted to gain under 4 meV more in the first or 8 meV in the second, and that gain is counted. One that runs out of steps may have up to 50 meV left. The size correction (after Kumagai and Oba) uses a static permittivity of 15 to 92 by axis.", "H₂ is taken as no richer than at 1000 K and 1 bar, and all else is at 0 K.", "Only its likeliest places were calculated, so a lower one may have been missed. Only the nearest neighbours are listed, so longer bonds may be left out."], "values": {"host_band_gap_eV": 1.08, "stable_charges": [1, 0], "transition_levels": [{"charges": "+1/0", "above_valence_band_eV": 1.07, "below_conduction_band_eV": 0.01, "kind": "shallow donor"}], "formation_energy_with_fermi_level_at_valence_band_top_eV": {"+1": 0.31, "0": 1.39, "-1": 2.51}, "formation_energy_with_fermi_level_in_mid_gap_eV": 0.85, "growth_for_these_energies": {"favours_the_defect": "most", "chemical_potentials_from_elements_at_0_K_eV": {"H": -0.71}, "in_equilibrium_with": ["H₂ gas at 1000 K and 1 bar"]}}, "structure": {"cell": {"a": 7.548, "b": 7.334, "c": 11.597, "beta": 99.36}, "sites": [["Ba", "2e", 0.0016, 0.25, 0.0062], ["Ba", "2e", 0.4124, 0.25, 0.6481], ["Ba", "2e", 0.9083, 0.25, 0.6371], ["Si", "2e", 0.3228, 0.25, 0.2974], ["Si", "2e", 0.8261, 0.25, 0.2974], ["Si", "4f", 0.4773, 0.5785, 0.9097], ["P", "2e", 0.1036, 0.25, 0.413], ["P", "2e", 0.6031, 0.25, 0.4133], ["P", "4f", 0.2024, 0.5022, 0.8178], ["P", "4f", 0.2936, 0.0023, 0.1822]], "relaxed_in": "r²SCAN", "starting_structure": "a measured one from the Crystallography Open Database"}, "ground_state": {"method": "r²SCAN", "program": "our DFT code", "energy_above_hull_meV_per_atom": 0, "magnetic_order": "none"}, "notes_on_the_results": {"notes": ["Aligned by the mean electrostatic potential, HSE06's valence-band top lies 0.29 eV below r²SCAN's, and its conduction-band bottom 0.14 eV above r²SCAN's, whose gap is 0.65 eV with the supercell's settings. Unless it is said below, a deep level stays put while those edges move, so its depth changes by that edge's shift.", "The level (+1/0) is shallow: no deeper state of its electron was found by a search that began in PBEsol, and a hydrogen-like model with a calculated band mass of 0.42 free-electron masses binds it by under 0.01 eV. No negative state was found to be stable in the gap (though the crossing (+1/−1) lies only 0.02 eV inside the conduction band).", "At a charge of +1, it has 1 P at 1.44 Å.", "At a charge of −1 it or the atoms near it can rearrange, but the best such structure that was found misses being stable by 0.04 eV where it comes nearest: it has 1 Si at 1.67 Å.", "The remaining notes are on the crystal's structure and ground state.", "At its size, the gap in r²SCAN is typically 20 to 40% too narrow, by our tests, and can be under half the real one."]}, "run_times": {"this_property": ["Our DFT code, r²SCAN single point (26 atoms, 18 k-points): 10 s on 4 vCPUs (Intel Xeon 6975P-C).", "Our DFT code, HSE06 single point with band energies (26 atoms, 24 k-points, bands at 1 k-point): 2.7 min on 32 vCPUs (Intel Xeon).", "Our DFT code, r²SCAN single point with band energies (26 atoms, 32 k-points, bands at 4 k-points): 23 s on 4 vCPUs (Intel Xeon Platinum 8488C).", "Our DFT code, r²SCAN DFPT Γ-point phonons, permittivity and Born charges with their ground state (26 atoms, 60 k-points, further k-points of its own for the field's response): 5.7 min on 16 vCPUs (AMD EPYC).", "Our DFT code, r²SCAN DFPT Γ-point phonons with their ground state (26 atoms, 224 k-points): 13 s on one H100 GPU.", "pydefect, finite-size charge corrections, 13 runs: 2 to 4 s each on 4 vCPUs (AMD EPYC), summing to 29 s.", "Its runs, timed or not, include those on the perfect crystal, and any on an element, but not those behind its hull of competing phases."]}}